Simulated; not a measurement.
{"material": "amorphous Sb₅₄Se₄₆", "nominal_atomic_percent": {"Sb": 54.0, "Se": 46.0}, "how_its_cells_were_made": "A learned potential (a NEP) cooled 6 melts of about 100 atoms (starting temperature 1200 K) at 0.7 K/ps, under 0.3 GPa, and another, PET-MAD, annealed them. VASP, in r²SCAN+rVV10 without spin, then relaxed each glass's atoms and volume at 0 K. The melts were cooled under a load, which was chosen to bring six trial glasses near their measured densities. So fast a quench leaves more disorder than a real glass has, and the composition may really crystallise or unmix.", "cell": "Number 1 of 6. One cell's values scatter about the glass's.", "atoms_in_the_cell": {"Sb": 54, "Se": 46}, "structure": {"method": "A learned potential's quench, last relaxed in r²SCAN+rVV10 by our DFT code.", "cubic_cell_side_angstrom": 14.476, "positions_angstrom": {"Sb": [[11.7, 1.22, 8.85], [10.87, 9.17, 8.93], [10.24, 12.99, 6.04], [9.11, 8.4, 0.8], [3.46, 8.53, 8.76], [3.34, 8.82, 11.89], [6.78, 12.61, 7.84], [12.55, 7.37, 6.18], [0.43, 7.99, 4.64], [3.32, 14.18, 5.28], [8.91, 2.26, 11.54], [6.03, 14.43, 4.35], [14.44, 12.27, 5.52], [12.95, 4.15, 11.4], [4.12, 5.72, 9.49], [2.32, 3.62, 10.99], [14.17, 12.37, 0.95], [6.2, 11.39, 5.09], [11.17, 11.09, 3.21], [1.83, 1.78, 4.0], [0.71, 11.44, 8.23], [3.15, 3.92, 5.47], [3.4, 1.88, 1.58], [8.98, 3.0, 3.37], [13.92, 6.66, 2.24], [10.88, 0.24, 1.3], [5.48, 0.98, 13.28], [9.18, 9.75, 11.25], [3.83, 6.36, 3.12], [9.77, 3.9, 6.05], [0.95, 7.09, 12.38], [13.79, 3.23, 6.02], [6.46, 8.45, 5.92], [6.26, 10.04, 2.13], [6.65, 4.64, 8.62], [3.36, 11.07, 5.51], [10.21, 7.71, 4.48], [13.96, 9.14, 10.93], [7.28, 11.51, 13.42], [6.97, 4.71, 13.53], [10.64, 7.81, 12.83], [1.05, 3.23, 0.3], [7.68, 7.15, 9.71], [5.19, 4.14, 1.89], [10.59, 4.11, 14.37], [6.42, 14.04, 10.87], [3.39, 12.39, 13.97], [7.16, 5.35, 5.87], [12.02, 5.03, 4.57], [0.02, 13.38, 11.52], [10.99, 11.75, 12.43], [3.18, 0.29, 8.1], [6.15, 3.05, 4.35], [3.3, 8.01, 0.7]], "Se": [[2.82, 4.58, 13.42], [7.18, 0.42, 6.64], [1.33, 4.85, 2.41], [5.68, 3.13, 11.73], [13.35, 14.17, 13.74], [5.94, 12.98, 0.68], [8.78, 13.86, 11.93], [11.68, 2.84, 1.96], [0.99, 5.19, 6.33], [11.58, 0.75, 6.28], [9.16, 0.42, 3.31], [6.31, 7.56, 3.12], [12.63, 3.62, 8.31], [8.9, 5.87, 1.34], [11.49, 8.56, 2.29], [1.07, 11.3, 12.67], [13.21, 5.33, 13.72], [0.76, 8.46, 0.71], [8.16, 2.59, 0.05], [12.39, 12.32, 10.33], [3.65, 10.17, 2.1], [3.37, 11.51, 8.13], [5.55, 11.66, 11.47], [9.21, 10.1, 4.78], [3.81, 8.2, 5.97], [0.04, 10.41, 3.66], [6.38, 9.04, 14.08], [9.84, 11.94, 1.22], [9.24, 2.0, 8.93], [2.03, 13.37, 1.6], [0.8, 8.7, 8.22], [9.29, 12.3, 8.39], [12.25, 11.38, 6.6], [3.7, 2.85, 7.75], [12.24, 7.32, 10.14], [0.66, 0.05, 8.03], [11.35, 1.99, 12.37], [6.28, 9.14, 8.57], [8.96, 5.13, 11.78], [3.08, 0.15, 12.57], [9.52, 7.22, 7.82], [5.18, 6.95, 11.56], [0.2, 2.25, 11.82], [12.93, 13.95, 2.76], [12.48, 9.64, 13.32], [0.72, 5.55, 10.18]]}}, "density": {"method": "The volume that VASP's r²SCAN+rVV10 gave after the learned potential's quench.", "known_error": "It was about 4% under the measured density in 32 chalcogenide glasses and films.", "g_per_cm3": 5.59}, "thermal_conductivity": {"method": "Calculated by the harmonic theory of Allen and Feldman, in r²SCAN+rVV10 without spin, by our plane-wave PAW DFT code. That relaxed the cell's atoms again at its volume, to 0.003 eV/Å, and found its force constants by perturbation theory, at 300 eV and Γ. They were interpolated to 4×4×4 wavevectors. The long-ranged forces of the Born charges are left out in this cell, where the filled and empty levels at that k-point, which may be a defect's, lie within 0.5 eV, and the levels there are smeared by 0.05 eV. A mode's diffusivity sums its couplings to the others by the heat flux, and we gave that sum's delta function a Gaussian's standard deviation of 0.32 meV, which is four spacings of the lower half of the modes. The modes have Bose–Einstein statistics, and the structure is frozen at every temperature. Anharmonicity, the long free paths of sound waves, any electrons' heat and a film's interfaces are left out.", "known_error": "It usually reads low, and it failed its check on changes. For about 35 chalcogenide glasses and films at room temperature, it gave a median of about 0.75 of the measured value, and 0.6 to 1.15 for eight in ten. Most bulk selenides read about 0.7, as did Ge₂Sb₂Te₅, the best-measured film, while one laboratory's films and two Te-rich glasses mostly read high. It followed the changes among bulk Ge–Ga–Se glasses, but among like tellurides it did worse than assuming none. Other temperatures are unchecked, and many such glasses soften or crystallise below 600 K.", "at_300_k_w_per_m_k": 0.194, "along_x_y_and_z_at_300_k_w_per_m_k": [0.203, 0.208, 0.17], "by_temperature_w_per_m_k": {"100 K": 0.177, "150 K": 0.187, "200 K": 0.191, "250 K": 0.193, "300 K": 0.194, "400 K": 0.195, "500 K": 0.195, "600 K": 0.196}}, "run_times": ["r²SCAN+rVV10 relaxation, perturbation theory and Allen–Feldman sums in our DFT code (100 atoms): 1,008 s on 16 vCPUs (AMD EPYC)."]}